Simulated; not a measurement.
{"formula": "BiSbS3", "space_group": "Pnma", "property": "vacancy", "of": {"defect": "S vacancy", "site": ["S", "4c", 0.3775, 0.25, 0.56], "charge": 0}, "method": {"name": "r²SCAN+rVV10 supercell, relaxed in a fixed cell", "program": "dft", "known_error": "In 25 pure metals the vacancy's energy was 0.3 eV from the measured one on average and up to 1.1 eV off, and five vacancies other than O's in compounds with a gap were 0.2 to 1.1 eV too low; no alloy or metallic compound was checked, and of magnetic compounds only two oxides, whose O vacancies were 0.3 and 0.9 eV too high."}, "notes": ["It is in a supercell of 60 atoms that repeats every 11.1 Å.", "In the compound the chemical potential of S is at most its element's, and wherever it is lower, the vacancy costs less by as much.", "Only the neutral defect was calculated, though in a crystal with a gap a charged one may cost less.", "An element's sites are numbered in the order in which the structure lists them.", "The values leave out spin–orbit coupling.", "The remaining notes are on the crystal's structure and ground state.", "Without spin–orbit coupling, the gap in r²SCAN+rVV10 of a compound of Pb, Bi or Po can be far wider than the real one, as it is in PbTe and Bi₂Te₃.", "With spin–orbit coupling a gap in r²SCAN+rVV10 is usually too narrow, so it needn't be nearer the real one than the gap without."], "structure": {"cell": {"a": 11.317, "b": 3.932, "c": 11.14}, "sites": [["Bi", "4c", 0.0083, 0.25, 0.1695], ["Sb", "4c", 0.3481, 0.25, 0.9595], ["S", "4c", 0.0501, 0.25, 0.624], ["S", "4c", 0.2069, 0.25, 0.3097], ["S", "4c", 0.3775, 0.25, 0.56]], "relaxed_in": "r²SCAN+rVV10", "starting_structure": "a calculated one from the Materials Project"}, "values": {"formation_energy_with_its_atom_put_in_its_element_eV": 1.78, "the_same_with_no_atom_moved_eV": 2.07, "element_as": "orthorhombic S₈ (space group Fddd)", "change_of_net_moment_muB": 0.0}, "ground_state": {"method": "r²SCAN+rVV10", "program": "dft", "energy_above_hull_meV_per_atom": 2, "magnetic_order": "none"}, "notes_on_the_results": {"notes": ["Of the sites that DFT relaxed, the cheapest is S3.", "Relaxing moves the nearest atoms: 3 Bi by between 0.23 Å inwards and 0.25 Å outwards. The only distance that shortens by 0.4 Å or more, to under 3.6 Å, is Bi–Bi, from 3.93 to 3.42 Å.", "The crystal's gap in r²SCAN+rVV10 is 1.34 eV, and the vacancy leaves 2.0 electrons in it, about 0.5 eV above the valence band.", "A learned potential (PET-OMat) gave DFT its first guesses, and found no other low minimum by pushing the atoms around this vacancy. Also relaxed: S2 from a pushed guess, 0.02 eV higher (its largest move is Sb's 0.49 Å, its shortest new contact is Bi–Sb at 3.22 Å and its highest filled level lies about 0.3 eV above the valence band); S1, 0.09 eV higher (its largest move is Sb's 0.28 Å and its highest filled level lies about 0.6 eV above the valence band); S2 from the undistorted crystal, 0.17 eV higher (its largest move is Bi's 0.62 Å, its shortest new contact is Bi–Sb at 3.53 Å and its highest filled level lies about 0.4 eV above the valence band); S2 from its first guess, 0.20 eV higher."]}, "run_times": {"this_property": ["The learned potential PET-OMat, relaxations of a supercell with a vacancy (59 atoms, 3 defect positions): 62 s on 16 vCPUs (AMD EPYC).", "r²SCAN+rVV10 relaxation in a fixed cell, 5 runs (4 k-points): from 2.1 min (60 atoms, 7 steps) to 5.6 min (59 atoms, 6 steps) on 4 vCPUs, summing to 17 min.", "r²SCAN+rVV10 relaxation in a fixed cell, 2 runs (59 atoms, 4 k-points): 40 s (11 steps) and 57 s (9 steps) on 16 vCPUs (AMD EPYC).", "r²SCAN+rVV10 single point, 18 runs: from 21 s (20 atoms, 81 k-points) to 3.0 min (59 atoms, 4 k-points, spin-polarised) on 4 vCPUs, summing to 25 min.", "r²SCAN+rVV10 single point (59 atoms, 3×3×3 k-mesh): 95 s on 16 vCPUs (AMD EPYC).", "Together these used 3.9 vCPU-hours.", "Its runs, timed or not, include those on the perfect crystal, but not any shared ones behind its element's energy."]}}